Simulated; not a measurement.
{"formula": "CuHg2GaSe4", "space_group": "I-42m", "property": "Seebeck coefficient against doping and temperature", "of": {"carriers": "holes"}, "method": {"name": "Boltzmann equation at a constant relaxation time, on r²SCAN's bands with spin–orbit coupling and without rVV10", "program": "The DFT code and BoltzTraP2 26.3.1", "known_error": "In our tests on six undoped semimetals at 300 K, it had the wrong sign in four, and missed the measured coefficients by 9 to 177 μV/K. In later tests with the DFT code on ScAs and WSi₂, whose bands overlap by over 1 eV, it had the right signs, and missed their small coefficients by up to 7 μV/K. In our tests on 18 doped crystals with gaps under 1 eV in r²SCAN, it missed 76 measured coefficients by 24 μV/K in the median, and nine in ten by under 100."}, "notes": ["BoltzTraP2 interpolated the bands from 136 k-points that symmetry leaves distinct, and misses further points near the edges by about 2 meV.", "The undoped values hang on the gap, and the coefficient above all on the assumption that electrons and holes have the same relaxation time.", "Each mass is that of one parabolic band with as many holes and the same conductivity or Seebeck coefficient. Those are of the holes alone, and count the undoped crystal's own among them.", "The values without an axis are for grains of all orientations side by side.", "While one sign of carrier conducts, the coefficient depends on how the relaxation time changes with energy, and not on its length. The second set of values has scattering in proportion to the density of states, which in doped crystals missed measurements by more, nearly always falling short, and sometimes had the wrong sign.", "Doping only moves the Fermi level in the static crystal's bands, which is crude at 10²¹ per cm³. Phonon drag and polarons are left out, and whether the crystal can be so doped or so heated isn't calculated.", "The remaining notes are on the crystal's structure and ground state.", "r²SCAN+rVV10 puts Cu's and Ag's filled d levels too high, so such a compound's gap is typically 0.6 to 1.1 eV too narrow, and can close."], "caution": "Some of these results are doubtful; see the notes after them.", "values": {"net_doping_per_cm3": [1e+18, 1e+19, 1e+20, 1e+21], "seebeck_coefficient_microvolt_per_K": {"300 K": [-59, 118, 156, 73], "600 K": [-60, -7, 219, 127], "900 K": [-59, -37, 169, 162]}, "seebeck_coefficient_with_scattering_by_density_of_states_microvolt_per_K": {"300 K": [-80, -147, -115, 32], "600 K": [-47, -68, -159, -21], "900 K": [-37, -45, -102, -136]}, "seebeck_coefficient_by_axis_microvolt_per_K": {"a": {"300 K": [-65, 94, 148, 74], "600 K": [-66, -22, 205, 127], "900 K": [-64, -46, 148, 162]}, "c": {"300 K": [-39, 174, 169, 72], "600 K": [-46, 31, 243, 126], "900 K": [-46, -15, 208, 162]}}, "conductivity_over_relaxation_time_1e18_per_ohm_m_s": {"300 K": [0.59, 0.53, 2.8, 23], "600 K": [1.8, 1.5, 2.8, 22], "900 K": [3.4, 3.1, 3.4, 20]}, "conductivity_over_relaxation_time_by_axis_1e18_per_ohm_m_s": {"a": {"300 K": [0.67, 0.56, 2.7, 21], "600 K": [2.0, 1.6, 2.7, 20], "900 K": [3.6, 3.3, 3.3, 18]}, "c": {"300 K": [0.43, 0.47, 3.0, 28], "600 K": [1.5, 1.3, 3.1, 26], "900 K": [3.0, 2.8, 3.5, 24]}}, "undoped_seebeck_coefficient_microvolt_per_K": {"300 K": -73, "600 K": -64, "900 K": -61}, "undoped_seebeck_coefficient_with_scattering_by_density_of_states_microvolt_per_K": {"300 K": -67, "600 K": -44, "900 K": -36}, "undoped_seebeck_coefficient_by_axis_microvolt_per_K": {"a": {"300 K": -76, "600 K": -69, "900 K": -66}, "c": {"300 K": -65, "600 K": -53, "900 K": -49}}, "undoped_conductivity_over_relaxation_time_1e18_per_ohm_m_s": {"300 K": 0.67, "600 K": 1.9, "900 K": 3.5}, "undoped_conductivity_over_relaxation_time_by_axis_1e18_per_ohm_m_s": {"a": {"300 K": 0.76, "600 K": 2.0, "900 K": 3.7}, "c": {"300 K": 0.48, "600 K": 1.5, "900 K": 3.0}}, "undoped_carriers_of_each_sign_per_cm3": {"300 K": 1.5e+18, "600 K": 5.9e+18, "900 K": 1.5e+19}, "fermi_level_below_the_valence_band_top_eV": {"300 K": [-0.06, -0.01, 0.06, 0.21], "600 K": [-0.14, -0.1, 0.01, 0.19], "900 K": [-0.22, -0.19, -0.06, 0.16]}, "conductivity_mass_in_electron_masses": {"300 K": [0.89, 0.91, 1.0, 1.2], "600 K": [1.1, 1.1, 1.1, 1.3], "900 K": [1.2, 1.2, 1.3, 1.4]}, "seebeck_mass_in_electron_masses": {"300 K": [1.2, 1.2, 1.4, 2.5], "600 K": [1.8, 1.8, 1.9, 2.4], "900 K": [2.1, 2.1, 2.1, 2.3]}, "highest_power_factor_over_relaxation_time_1e10_W_per_m_K2_s": {"300 K": 12, "600 K": 35, "900 K": 53}, "doping_at_that_power_factor_per_cm3": {"300 K": 1e+21, "600 K": 1e+21, "900 K": 1e+21}, "seebeck_coefficient_at_that_power_factor_microvolt_per_K": {"300 K": 73, "600 K": 127, "900 K": 162}, "with_a_coefficient_of_at_least_100_microvolt_per_K": {"highest_power_factor_over_relaxation_time_1e10_W_per_m_K2_s": {"300 K": 10}, "doping_at_that_power_factor_per_cm3": {"300 K": 4e+20}, "seebeck_coefficient_at_that_power_factor_microvolt_per_K": {"300 K": 101}}, "gap_of_these_bands_eV": 0.0}, "structure": {"cell": {"a": 5.789, "c": 11.952}, "sites": [["Cu", "2a", 0, 0, 0], ["Hg", "4d", 0, 0.5, 0.25], ["Ga", "2b", 0, 0, 0.5], ["Se", "8i", 0.2486, 0.2486, 0.1085]], "relaxed_in": "r²SCAN+rVV10", "starting_structure": "a calculated one, made by putting other elements into a structure from the Materials Project or the Crystallography Open Database and relaxing it with the learned potential PET-OMat"}, "ground_state": {"method": "r²SCAN+rVV10", "program": "dft", "energy_above_hull_meV_per_atom": 24, "magnetic_order": "none"}, "notes_on_the_results": {"notes": ["The undoped crystal's own electrons and holes change the coefficient by 10 μV/K or more up to 10¹⁹ per cm³ at 300 K, up to 10²⁰ at 600 K and up to 10²⁰ at 900 K, and the second set's often at heavier doping and lower temperature too. Those values, of which some even have their sign reversed, hang on the gap, and on giving electrons and holes the same relaxation time. r²SCAN can close a real gap.", "The bands have next to no gap or overlap, against a gap or overlap of under 0.05 eV without spin–orbit coupling. A narrow gap or an overlap can change much with the method, and these results with it.", "Within 0.3 eV of their top, the valence bands have maxima at a point near k = (0, 0, 0.08) (2 valleys) and at a point near k = (0, 0, 0.08) (2 valleys, 0.13 eV lower). Here k is in the reciprocal axes of the conventional cell. Valleys with a barrier of under 15 meV between them count as one.", "If the real crystal has a gap, even HSE06 may leave it too narrow or closed, since the structure was relaxed without one, which can move the bonds that set it.", "The highest power factor is sought among the dopings of 10¹⁷ to 10²¹ per cm³ that give the coefficient the carriers' own sign, and leave the Fermi level within 0.5 eV of the gap. At 300, 600 and 900 K it is still rising at one of those limits. At 300 K its coefficient is under 100 μV/K in size, so the carriers' own conduction of heat would leave a poor thermoelectric."]}, "run_times": {"this_property": ["r²SCAN single point (8 atoms, 75 k-points): 8 s on 4 vCPUs (Intel Xeon 6975P-C).", "r²SCAN single point (8 atoms, 432 k-points): 20 s on 4 vCPUs (AMD EPYC).", "r²SCAN single point with band energies, 2 runs (8 atoms, 245 k-points): 13 s (bands at 3 k-points) and 34 s (bands at 105 k-points) on 4 vCPUs (AMD EPYC).", "r²SCAN single point with band energies (8 atoms, 245 k-points, bands at 336 k-points): 21 s on 16 vCPUs (AMD EPYC).", "r²SCAN+SOC single point with band energies, 4 runs (8 atoms, 245 k-points): from 17 s (bands at 15 k-points) to 34 s (bands at 70 k-points) on 16 vCPUs (AMD EPYC), summing to 98 s.", "BoltzTraP2, band interpolation and Boltzmann transport (8 atoms, 10 bands, 136 irreducible k-points): 7 s on 4 vCPUs (AMD EPYC).", "BoltzTraP2, band interpolation and search for valleys (8 atoms, 10 bands, 136 irreducible k-points): 9 s on 4 vCPUs (AMD EPYC).", "Together these used 38 vCPU-minutes."]}}